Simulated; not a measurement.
{"formula": "Mo2C", "space_group": "Pbcn", "property": "relaxed structure and ground state", "method": {"name": "r²SCAN+D4", "program": "dft", "in_general": "The crystal is relaxed with density functional theory in a plane-wave PAW code, using r²SCAN+D4, with spin. That is r²SCAN, a meta-GGA functional, with the D4 correction for dispersion forces. DFT starts from a learned potential's guess (PET-MAD or PET-OMat) where that lies near the starting structure, and from the starting structure too where the guess goes far. A few collinear magnetic orders are tried wherever a moment survives, and the relaxation keeps the starting symmetry unless such an order lowers it. All this is at 0 K, for perfectly ordered crystals, without zero-point energy, spin–orbit coupling or a Hubbard U. D4 adds an attraction between pairs of atoms, whose strength goes by their elements, their numbers of neighbours and their estimated charges, and a term for triples. For many elements the pairs' strength can change abruptly with the number of neighbours, which put steps of up to 40 meV per atom in the energies of their measured crystals as we scaled the cells. Such steps turned up with Be, Na, Mg, K, Ca, Cr, Mn, Fe, Co, Ni, Rb, Sr, Tc, Ru, Pd, In, Sn, Cs, Ba, Eu, Re, Os, Tl and Pb, though seldom with some of them. Smaller ones, of up to about 7 meV per atom, also turned up with some of the other elements, most often Mo and W."}, "structure": {"cell": {"a": 4.711, "b": 6.039, "c": 5.2}, "sites": [["Mo", "8d", 0.2453, 0.1221, 0.0797], ["C", "4c", 0, 0.3777, 0.25]], "relaxed_in": "r²SCAN+D4", "starting_structure": "a calculated one from the Materials Project", "before_relaxation": {"space_group": "Pbcn", "cell": {"a": 4.729, "b": 6.053, "c": 5.21}, "sites": [["Mo", "8d", 0.2455, 0.122, 0.0795], ["C", "4c", 0, 0.3775, 0.25]]}}, "values": {"volume_Å3_per_atom": 12.33, "density_g_per_cm3": 9.16, "formation_energy_eV_per_atom": -0.153, "band_gap_eV": 0.0, "magnetic_order": "none"}, "notes_on_the_results": {"notes": ["Relaxed Mo₂C: space group Pbcn, 12 atoms in the primitive cell, 12.33 Å³ per atom, 9.16 g/cm³", "Neighbours: Mo has 3 C (1 at 2.09, 1 at 2.10 and 1 at 2.12 Å) and 12 Mo at 2.86 to 3.02 Å. C has 6 Mo (2 at 2.09, 2 at 2.10 and 2 at 2.12 Å) [CMo₆ octahedron].", "Formation energy: −0.153 eV per atom, from bcc Mo (space group Im-3m) and graphite (space group P6_3/mmc).", "Magnetism: no moments. No lower state came from starting with parallel spins.", "Band gap (r²SCAN+D4): none, so it is a metal. The density of states at the Fermi level, averaged over about 0.1 eV, is 0.51 per eV per atom."]}, "run_times": {"this_calculation": ["r²SCAN+D4 single point, 5 runs (12 atoms): from 9 s (240 k-points, light settings) to 19 s (588 k-points) on 4 vCPUs (AMD EPYC), summing to 67 s.", "r²SCAN+D4 relaxation, 2 runs (12 atoms, 5 steps): 7 s (252 k-points) and 10 s (588 k-points) on 16 vCPUs (AMD EPYC).", "r²SCAN+D4 single point with band energies (12 atoms, 300 k-points, bands at 270 k-points): 7 s on 16 vCPUs (AMD EPYC).", "Together these used 11 vCPU-minutes."]}}